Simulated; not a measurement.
{"formula": "MgMnAl9", "space_group": "P6_3/mmc", "property": "relaxed structure and formation energy", "method": {"name": "r²SCAN", "program": "dft", "known_error": "On magnetic metals in our tests, it missed measured formation enthalpies by 0.08 eV per atom and volumes by 2% on average. Its competing phases and elements may have used any of our builds. Put on one zero, their energies agreed within 0.13 meV per atom in nine of ten, but about one magnetic run in fifty ended in another state."}, "notes": ["A learned potential took the relaxation's first steps, and DFT finished it. No distortion of lower symmetry was looked for, except any that an order of spins or orbitals brings, so the crystal may be unstable against one.", "The hull is built from a list of measured and predicted phases of these elements, in the same method. Most of those were relaxed by a learned potential and then loosely by DFT, which in a few left the potential's cell as it was.", "In our tests the cohesive energies of 22 transition metals missed by 0.4 eV per atom on average, and a compound carries its elements' errors in proportion.", "The states at the Fermi level are averaged over about 0.1 eV.", "A label such as Al1 counts that element's sites, in the structure's order.", "The formation energy is relative to hcp Mg, antiferromagnetic δ-Mn (lower in r²SCAN than its usual form) and fcc Al.", "Our list of phases has no other structure of this formula, so none was compared.", "r²SCAN can give a metal moments that are too large, or that the real one lacks, and can choose the wrong order."], "caution": "Some of these results are doubtful; see the notes after them.", "values": {"formation_energy_eV_per_atom": 0.056, "energy_above_hull_meV_per_atom": 149, "cohesive_energy_eV_per_atom": 3.33, "band_gap_eV": 0.0, "states_at_fermi_level_per_eV_per_atom": 0.48, "unenhanced_sommerfeld_coefficient_mJ_per_K2_per_mol_of_atoms": 1.12, "density_g_per_cm3": 2.77, "volume_Å3_per_atom": 17.53, "magnetic_order": "ferromagnetic", "kind_of_order_is_decided_in_this_method": false, "net_moment_μB_per_formula_unit": 1.93, "dimensions_of_bonding": 3, "is_polar": false, "nearest_neighbours_Å": {"Mn–Al": 2.44, "Mg–Al": 3.19}, "neighbours": {"Mg": "12 Al (6 at 3.19 and 6 at 3.45 Å)", "Mn": "9 Al (6 at 2.44 and 3 at 2.54 Å) [tricapped trigonal prism]", "Al1": "1 Mn at 2.54 Å and 10 Al (4 at 2.81, 4 at 2.86 and 2 at 3.05 Å)", "Al2": "1 Mn at 2.44 Å, 8 Al at 2.67 to 2.88 Å and 2 Mg at 3.19 and 3.45 Å"}, "lowest_mixture_of_other_formulas": [{"formula": "Mg3Mn2Al18", "space_group": "Fd-3m", "share_of_atoms": 0.697, "formation_energy_eV_per_atom": -0.094, "structure_is_from": "the Materials Project"}, {"formula": "Al", "share_of_atoms": 0.172}, {"formula": "Mn3Al10", "space_group": "P6_3/mmc", "share_of_atoms": 0.131, "formation_energy_eV_per_atom": -0.214, "structure_is_from": "the Materials Project"}], "energy_above_that_mixture_meV_per_atom": 149}, "structure": {"cell": {"a": 7.442, "c": 8.04}, "sites": [["Mg", "2b", 0, 0, 0.25], ["Mn", "2c", "1/3", "2/3", 0.25], ["Al", "6h", 0.5303, 0.0606, 0.25], ["Al", "12k", 0.2045, 0.409, 0.0273]], "relaxed_in": "r²SCAN", "before_relaxation": {"source": "a guess, made by putting other elements into a known structure and scaling its cell", "space_group": "P6_3/mmc", "cell": {"a": 7.42, "c": 7.809}, "sites": [["Mg", "2b", 0, 0, 0.25], ["Mn", "2c", "1/3", "2/3", 0.25], ["Al", "6h", 0.5234, 0.0468, 0.25], ["Al", "12k", 0.2086, 0.4172, 0.017]]}}, "notes_on_the_results": {"notes": ["The magnetic order is undecided, since an order that lay near or below parallel spins in rougher runs has no final run on this structure.", "A distortion to a lower symmetry shifts atoms by up to 0.05 Å, which is averaged out in the structure that is given."]}, "run_times": {"relaxation_and_ground_state": ["The learned potential PET-OMat, first guess at the structure, which DFT may not use (22 atoms): 9 s on 4 vCPUs (AMD EPYC).", "r²SCAN single point, 2 runs (22 atoms): 10 s (135 k-points, light settings) and 12 s (3×3×3 k-mesh, spin-polarised) on 4 vCPUs (AMD EPYC).", "r²SCAN single point, 17 runs (spin-polarised): from 7 s (22 atoms, 5×5×5 k-mesh, light settings) to 29 s (44 atoms, 90 k-points, light settings) on 16 vCPUs (AMD EPYC), summing to 4.3 min.", "r²SCAN relaxation, 6 runs (spin-polarised): from 17 s (22 atoms, 5×5×5 k-mesh, 6 steps) to 54 s (44 atoms, 144 k-points, 5 steps) on 16 vCPUs (AMD EPYC), summing to 3.6 min.", "r²SCAN single point with band energies (22 atoms, 288 k-points, bands at 86 k-points, spin-polarised): 26 s on 16 vCPUs (AMD EPYC).", "Together these used 2.3 vCPU-hours."]}}